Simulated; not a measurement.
{"formula": "Mg6PtAu", "space_group": "R-3m", "property": "relaxed structure and formation energy", "method": {"name": "r²SCAN", "program": "dft", "known_error": "On alloys and other crystals with few anions or none in our tests, it missed measured formation enthalpies by 0.05 eV per atom and volumes by 1.5% on average. Its competing phases and elements may have used any of our builds. Put on one zero, their energies agreed within 0.13 meV per atom in nine of ten, but about one magnetic run in fifty ended in another state."}, "notes": ["A learned potential took the relaxation's first steps, and DFT finished it. No distortion of lower symmetry was looked for, except any that an order of spins or orbitals brings, so the crystal may be unstable against one.", "The values with spin–orbit coupling rest on a further run, with no atom moved. All the others leave it out.", "The hull is built from a list of measured and predicted phases of these elements, in the same method. Most of those were relaxed by a learned potential and then loosely by DFT, which in a few left the potential's cell as it was.", "In our tests the cohesive energies of 22 transition metals missed by 0.4 eV per atom on average, and a compound carries its elements' errors in proportion.", "The states at the Fermi level are averaged over about 0.1 eV.", "A label such as Mg1 counts that element's sites, in the structure's order.", "The formation energy is relative to hcp Mg, fcc Pt and fcc Au.", "Our list of phases has no other structure of this formula, so none was compared."], "structure": {"cell": {"a": 4.664, "c": 22.872}, "sites": [["Mg", "6c", 0, 0, 0.1234], ["Mg", "6c", 0, 0, 0.2516], ["Mg", "6c", 0, 0, 0.3735], ["Pt", "3a", 0, 0, 0], ["Au", "3b", 0, 0, 0.5]], "relaxed_in": "r²SCAN", "before_relaxation": {"source": "a calculated one from the Alexandria database", "space_group": "R-3m", "cell": {"a": 4.691, "c": 23.129}, "sites": [["Mg", "6c", 0, 0, 0.1234], ["Mg", "6c", 0, 0, 0.2516], ["Mg", "6c", 0, 0, 0.373], ["Pt", "3a", 0, 0, 0], ["Au", "3b", 0, 0, 0.5]]}}, "values": {"formation_energy_eV_per_atom": -0.44, "energy_above_hull_meV_per_atom": 87, "cohesive_energy_eV_per_atom": 2.86, "band_gap_eV": 0.0, "states_at_fermi_level_per_eV_per_atom": 0.27, "unenhanced_sommerfeld_coefficient_mJ_per_K2_per_mol_of_atoms": 0.65, "density_g_per_cm3": 6.22, "volume_Å3_per_atom": 17.95, "magnetic_order": "none", "formation_energy_with_spin_orbit_eV_per_atom": -0.44, "band_gap_with_spin_orbit_eV": 0.0, "states_at_fermi_level_with_spin_orbit_per_eV_per_atom": 0.28, "dimensions_of_bonding": 3, "is_polar": false, "nearest_neighbours_Å": {"Mg–Mg": 2.79, "Mg–Pt": 2.82, "Mg–Au": 2.87}, "neighbours": {"Mg1": "1 Pt at 2.82 Å, 10 Mg (4 at 2.86 to 2.93 and 6 at 3.30 to 3.34 Å) and 3 Au at 2.87 Å", "Mg2": "8 Mg (1 at 2.79, 6 at 2.86 and 1 at 2.93 Å), 3 Pt at 3.28 Å and 3 Au at 3.32 Å", "Mg3": "10 Mg (4 at 2.79 to 2.86 and 6 at 3.26 to 3.30 Å), 3 Pt at 2.85 Å and 1 Au at 2.89 Å", "Pt": "14 Mg (2 at 2.82, 6 at 2.85 and 6 at 3.28 Å)", "Au": "14 Mg (6 at 2.87, 2 at 2.89 and 6 at 3.32 Å)"}, "lowest_mixture_of_other_formulas": [{"formula": "Mg3Au", "space_group": "P6_3cm", "share_of_atoms": 0.5, "formation_energy_eV_per_atom": -0.434, "structure_is_from": "the Materials Project"}, {"formula": "Mg3Pt", "space_group": "P6_3cm", "share_of_atoms": 0.5, "formation_energy_eV_per_atom": -0.62, "structure_is_from": "the Materials Project"}], "energy_above_that_mixture_meV_per_atom": 87}, "notes_on_the_results": {"notes": ["No moments survive from a start with parallel spins."]}, "run_times": {"relaxation_and_ground_state": ["The learned potential PET-MAD, first guess at the structure, which DFT may not use (8 atoms): 11 s on 4 vCPUs (Intel Xeon).", "r²SCAN single point, 4 runs (8 atoms): from 6 s (256 k-points, light settings) to 11 s (784 k-points) on 4 vCPUs (Intel Xeon), summing to 34 s.", "r²SCAN relaxation (8 atoms, 256 k-points, 5 steps): 20 s on 4 vCPUs (Intel Xeon).", "r²SCAN single point with band energies (8 atoms, 338 k-points, bands at 154 k-points): 28 s on 4 vCPUs (Intel Xeon).", "r²SCAN single point with density of states (8 atoms, 196 k-points, 1,568-point k-mesh for the density of states): 8 s on 4 vCPUs (Intel Xeon).", "r²SCAN+SOC single point with density of states (8 atoms, 196 k-points, 1,568-point k-mesh for the density of states): 17 s on 16 vCPUs (Intel Xeon).", "Together these used 11 vCPU-minutes."]}}